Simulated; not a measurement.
{"formula": "Hf2TiSi2", "space_group": "P4/mbm", "property": "electric field gradients and quadrupole couplings", "method": {"name": "r²SCAN", "program": "dft", "known_error": "In our tests on 74 crystals, none a known magnet or with a U, 83 quadrupole couplings lay typically 10% from the measured ones, but small ones can be far off, and in four salts with nearly degenerate d orbitals Fe's Mössbauer splittings were mostly 1.6 to 3 times too large."}, "notes": ["The gradients are for atoms at rest. Vzz is the tensor's principal value of largest size. A coupling is the size of eQVzz/h, for the isotope's tabulated quadrupole moment Q (Stone, IAEA, INDC(NDS)-0833, 2021).", "Spin–orbit coupling is left out, which can move the gradients at and beside Hf. In our tests it moved some heavy elements' by next to nothing, and Bi's in Bi₂Se₃ by over half.", "The gradients are those of the magnetic state, whose order, uneven filling of the orbitals or slight distortion can give a site a gradient or an asymmetry that the structure's symmetry forbids. Where it makes a site's atoms differ, the largest is given. An NQR line leaves out the hyperfine field of that order, which would split it."], "caution": "Some of these results are doubtful; see the notes after them.", "values": {"sites": {"Hf": {"Vzz_1e21_V_per_m2": -2.59, "asymmetry": 0.98, "isotope": "177Hf", "quadrupole_coupling_size_MHz": 211, "highest_NQR_line_MHz": 40.6}, "Ti": {"Vzz_1e21_V_per_m2": 0.29, "asymmetry": 0.0, "Vzz_axis": "along c", "isotope": "49Ti", "quadrupole_coupling_size_MHz": 1.73, "highest_NQR_line_MHz": 0.371}, "Si": {"Vzz_1e21_V_per_m2": 2.01, "asymmetry": 0.13}}}, "structure": {"cell": {"a": 6.801, "c": 3.711}, "sites": [["Hf", "4g", 0.1738, 0.6738, 0], ["Ti", "2b", 0, 0, 0.5], ["Si", "4h", 0.3738, 0.8738, 0.5]], "relaxed_in": "r²SCAN", "starting_structure": "a calculated one from the Alexandria database"}, "ground_state": {"method": "r²SCAN", "program": "dft", "energy_above_hull_meV_per_atom": 29, "magnetic_order": "antiferromagnetic"}, "notes_on_the_results": {"notes": ["At Hf and Si, a coarser mesh of k-points may change the gradient by up to a quarter, or by 0.04 × 10²¹ V/m² where it is small.", "Where the asymmetry is near 1, Vzz's sign and axis say little.", "The remaining notes are on the crystal's structure and ground state.", "Only some starts reach its moments, and DFT often gives such a metal moments that the real one lacks, so this one's may not be real."]}, "run_times": {"this_property": ["r²SCAN single point with electric field gradients, 2 runs (20 atoms, spin-polarised): 24 s (250 k-points) and 37 s (588 k-points) on 16 vCPUs (AMD EPYC)."]}}